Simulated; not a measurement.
{"material": "ZrO2 with Tb on 18.8% of the cation sites and compensating vacancies on 4.69% of the O sites, stress-free", "series": ["ZrO2 with 6 X on cation sites and 3 anion vacancies, in a cell of 32 formula units, stress-free: the element X changes", "Fluorite oxides with 6 Tb on cation sites and 3 anion vacancies, in a cell of 32 formula units, stress-free: the host changes", "ZrO2 with 2n Tb on cation sites and n anion vacancies, in a cell of 32 formula units, stress-free: the number n changes"], "method": "Plane-wave PAW DFT in our DFT code, with static nuclei, in a neutral periodic cell of 32 formula units, Zr26Tb6O61. Structures were searched with the learned potential PET-MAD, which also proposed the steps, and relaxed on r²SCAN+rVV10's forces at the k-point (¼, ¼, ¼). Values in r²SCAN, PBEsol and LDA are each relaxed again in that functional, on its own lattice, and HSE06's are single points on the r²SCAN+rVV10 structures. Energies, gaps and charges are taken on four k-points that include Γ, after a search for lower electronic states, which also tries spin in the main method, and in the others if the gap is narrow. A gap is between the last filled and the first empty level there, a defect's included. The smooth cutoff is centred at 570 eV, or 510 eV in HSE06. The cell's edges are free and its angles held. The polar phase's long axis is a, its polar and spacer layers alternate along b, and its polar axis is c. Space groups are those of the pure oxides. The starting state was tested for a plateau by relaxing its atoms further, towards 0.001 eV/Å, and then its cell if they moved, and any fall of over 0.5 meV per formula unit was kept. The reversed states and any minimum on a route weren't tested so. The cations are in one fixed quasi-random arrangement. The 4f shell of Tb is held in the core. Coordinations are Hoppe's effective ones, with their weighted bond lengths. The dopants' and vacancies' sites aren't searched again in the reversed state, so it can differ in energy. Uniform reversal is a climbing elastic band on which the rows of anions along c are held in step, as is the ions' net shift along a and b. The atoms are otherwise free. A barrier is its top over the starting state. That top wasn't tested for a second unstable direction, so a lower way may lie beside it. The polarisation is half the charge that a reversal moves along c, by Berry phases. Those phases, and the images' and the reversed state's energies, are at (¼, ¼, ¼). The steepest slope is the field along c at which the band's own path would run downhill throughout. Nothing is relaxed in a field, so it only estimates the intrinsic coercive field. Real films switch by nuclei and moving walls, at lower fields.", "known_errors": ["The checks against measurements give mean differences, for r²SCAN+rVV10 unless another method is named. Our marks were set beforehand. A value's is in brackets, and changes between compositions or stresses have to be within 50% of their size, with 80% going the right way.", "The polarisation by the tetragonal route, against spontaneous ones inferred from Y-doped HfO2 films: 12% off on 3 values (mark 20%). This met our marks.", "That polarisation, against √3 times the remanent one of (111) HfO2 films with Ce, Y or Zr: 2.1 times as large on 5 values (mark 20%); the changes are 46% off; 2 of 2 go the right way. This missed our marks. A remanent value counts only the part of a film that is polar and switches.", "The steepest slope of a uniform reversal's energy against its polarisation, on the route where it's least, against the coercive fields along c of (111) HfO2 films with Ce, Y or Zr: 7.7 times as large on 5 values (mark 50%). This missed our marks. Films switch by nuclei and moving walls.", "Barriers have no measured values. Other dopants weren't checked, nor the effects of vacancies or strain.", "VASP's r²SCAN+rVV10 differs by 4% on 22 barriers (of 74 meV per formula unit on average).", "In undoped crystals, on 24 barriers (of 106 meV per formula unit on average), the differences from the RPA are 5% for r²SCAN+rVV10, 7% for r²SCAN, 5% for PBEsol, 9% for LDA and 12% for HSE06.", "The free path is searched twice, the second time harder, and the lower sound one is kept. ", "Our DFT code warns that the Berry phases' mesh is coarse, but 2×2×4 k-points changed 15 polarisations by 0.3% at most.", "Another quasi-random arrangement of the dopants changed 48 uniform barriers by 11% on average, and 37 meV per formula unit at most."], "doubts": ["Some of these results are doubtful; see the notes after them."], "starting_state": {"r²SCAN+rVV10": {"a_b_c_A": [5.249, 5.139, 5.171], "volume_per_cation_site_A3": 34.87, "by_element": {"Tb": {"coordination": 6.4, "bond_A": 2.299, "bader_charge_e": 2.19}, "Zr": {"coordination": 6.5, "bond_A": 2.144, "bader_charge_e": 2.68}, "O": {"coordination": 3.4, "bond_A": 2.163, "bader_charge_e": -1.36}}, "mean_anion_shifts_from_fluorite_A": {"tetragonal_along_a": 0.276, "polar_along_c": 0.184, "antipolar_along_c": 0.176}}, "gap_eV": {"r²SCAN+rVV10": 3.9, "HSE06": 5.02}}, "uniform_reversal": {"by the tetragonal structure": {"motion": "The threefold oxygens go back through their fluorite sites, and the same layers end polar.", "no_band_to_a_reversed_state": "In r²SCAN+rVV10 the reversed state relaxed to a structure nearer to the cubic phase. It ended 0.31 Å rms from the pure cubic phase, with 3 atoms over 0.7 Å from its sites, and 19% of the way to the polar phase.", "barrier_to_the_tetragonal_phase_meV_per_formula_unit": {"r²SCAN+rVV10": 2.0, "HSE06": 4.7}, "r²SCAN+rVV10": {"tetragonal_minimum": "a distorted one, in which only 62% of the Hf and Zr that could have eight bonds keep them", "anions'_mean_travel_against_the_cations_A": 0.184, "effective_charge_of_an_anion_over_that_travel_e": -2.07, "images": {"charge_switched_uC_per_cm2": [0.0, 1.7, 8.1, 15.2, 24.3, 29.7, 33.3], "energy_meV_per_formula_unit": [0.0, -2.8, 2.0, -3.5, -21.6, -38.2, -47.4], "largest_force_left_eV_per_A": 0.06}}, "top": {"r²SCAN+rVV10": {"a_b_c_A": [5.221, 5.148, 5.165], "volume_per_cation_site_A3": 34.7, "by_element": {"Tb": {"coordination": 6.6, "bond_A": 2.297, "bader_charge_e": 2.19}, "Zr": {"coordination": 6.5, "bond_A": 2.147, "bader_charge_e": 2.69}, "O": {"coordination": 3.4, "bond_A": 2.168, "bader_charge_e": -1.36}}, "mean_anion_shifts_from_fluorite_A": {"tetragonal_along_a": 0.258, "polar_along_c": 0.131, "antipolar_along_c": 0.113}}, "gap_eV": {"r²SCAN+rVV10": 4.31, "HSE06": 5.42}}}, "with the layers changing roles": {"motion": "The spacer layers turn polar as the polar ones turn into spacers. Halfway is the Pbcn structure, or the tetragonal one where the antipolar shift vanishes.", "no_band_to_a_reversed_state": "In r²SCAN+rVV10 the reversed state relaxed to a structure nearer to the cubic phase. It ended 0.37 Å rms from the pure cubic phase, with 7 atoms over 0.7 Å from its sites, and 23% of the way to the antipolar phase."}, "across the cation planes": {"motion": "The threefold oxygens go on through a plane of cations, by the Pbcm structure. That moves charge the opposite way to the other two routes.", "no_band_to_a_reversed_state": "In r²SCAN+rVV10 the reversed state relaxed to a structure nearer to the cubic phase. It ended 0.38 Å rms from the pure cubic phase, with 6 atoms over 0.7 Å from its sites, and 15% of the way to the polar phase."}}, "notes_on_the_results": {"doubts": ["The cell that is listed as the polar phase is strongly distorted, and lies 36% of the way to the tetragonal phase. The other energies count from it.", "Of two searches for the stress-free polar phase, before any neutral vacancy was added, the less distorted cell was kept, which lay 36% of the way to another phase or variant. The other, at 42%, was 11 meV per formula unit lower in r²SCAN+rVV10.", "In LDA, the polar phase relaxed to a structure nearer to the tetragonal phase. It ended 0.22 Å rms from the pure tetragonal phase, with 1 atom over 0.7 Å from its sites, and 13% of the way to the polar phase."]}, "run_times": ["tighter r²SCAN+rVV10 relaxations of the phases in our DFT code, 11 runs (93 atoms): 56 to 253 s each on 8 vCPUs (AMD EPYC 9755, Intel Xeon 6975P-C).", "one route's r²SCAN+rVV10 relaxations and elastic bands in our DFT code, with starts and steps from PET-MAD, 3 runs (93 atoms): 638 to 1,172 s each on 8 vCPUs (AMD EPYC 9755).", "r²SCAN+rVV10 single points in our DFT code, with a search for lower electronic states and Bader charges (93 atoms): 1,271 s on 8 vCPUs (AMD EPYC 9755).", "the phases, bands and saddle relaxed again in r²SCAN, in our DFT code, with steps from PET-MAD (93 atoms): 354 s on 8 vCPUs (AMD EPYC 9755).", "tighter r²SCAN relaxations of the phases in our DFT code (93 atoms): 257 s on 8 vCPUs (AMD EPYC 9755).", "r²SCAN single points in our DFT code, with a search for lower electronic states (93 atoms): 380 s on 8 vCPUs (AMD EPYC 9755).", "the phases, bands and saddle relaxed again in PBEsol, in our DFT code, with steps from PET-MAD (93 atoms): 200 s on 8 vCPUs (AMD EPYC 9755).", "tighter PBEsol relaxations of the phases in our DFT code (93 atoms): 304 s on 8 vCPUs (AMD EPYC 9755).", "PBEsol single points in our DFT code, with a search for lower electronic states (93 atoms): 295 s on 8 vCPUs (AMD EPYC 9755).", "the phases, bands and saddle relaxed again in LDA, in our DFT code, with steps from PET-MAD (93 atoms): 325 s on 8 vCPUs (AMD EPYC 9755).", "tighter LDA relaxations of the phases in our DFT code (93 atoms): 83 s on 8 vCPUs (AMD EPYC 9755).", "LDA single points in our DFT code, with a search for lower electronic states (93 atoms): 84 s on 8 vCPUs (AMD EPYC 9755).", "HSE06 single points in our DFT code, with a search for lower electronic states (93 atoms): 38 s on one H100.", "r²SCAN+rVV10 single points in our DFT code, with a search for lower electronic states and Berry phases (93 atoms): 437 s on 8 vCPUs (AMD EPYC 9755)."]}